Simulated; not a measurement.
{"formula": "CaIn2Te4", "space_group": "I422", "property": "spin–orbit splittings at the band edges", "method": {"name": "r²SCAN with spin–orbit coupling", "program": "dft", "known_error": "In our tests on 11 semiconductors with no atom heavier than tellurium, r²SCAN's split-off energies were typically 5% under the measured ones (in Carrier and Wei, arXiv:cond-mat/0403409), while its gaps are usually too narrow, and its spin splittings have had only one test against measurement (Sakano et al., arXiv:1205.3005)."}, "notes": ["The bands, and so the gap, were made self-consistent with spin–orbit coupling, with no atom moved.", "Coordinates of k are in the reciprocal axes of the conventional cell.", "The remaining notes are on the crystal's structure and ground state.", "Without spin–orbit coupling, a narrow gap in r²SCAN+rVV10 of a compound of Sb, Te, Hg or Tl can be too wide as well as too narrow.", "With spin–orbit coupling a gap in r²SCAN+rVV10 is usually too narrow, so it needn't be nearer the real one than the gap without."], "structure": {"cell": {"a": 8.174, "c": 7.059}, "sites": [["Ca", "2a", 0, 0, 0], ["In", "4c", 0, 0.5, 0], ["Te", "8j", 0.3109, 0.8109, 0.25]], "relaxed_in": "r²SCAN+rVV10", "starting_structure": "a calculated one from the Materials Project"}, "values": {"r²SCAN_gap_without_the_coupling_eV": 1.02, "r²SCAN_gap_with_the_coupling_eV": 0.86, "valence_top_at": "near k = (0.17, 0.17, 0)", "conduction_bottom_at": "zone-boundary point k = (1, 0, 0)", "valence_spin_splitting_meV": 16, "conduction_spin_splitting_meV": 0, "conduction_spin_splitting_coefficient_α_eV_Å": 0.1}, "ground_state": {"method": "r²SCAN+rVV10", "program": "dft", "energy_above_hull_meV_per_atom": 65, "magnetic_order": "none"}, "notes_on_the_results": {"notes": ["Without the coupling, neither edge is a threefold level that lies clear of the other bands, so no split-off energy is given.", "Spins at the valence edge: the band's two branches lie 16 meV apart. The edge lies 0.181 Å⁻¹ from Γ, where time reversal makes them meet, and 17 meV higher than the band there. That is more than the splitting, so the edge has been moved by something else, and no linear coefficient describes it. Close to Γ the band's branches part by 2αk, with α of 0.17 eV Å along [0 0 1] and next to nothing across it, which doesn't count as the edge's.", "Spins at the conduction edge: the band's two branches lie within 1 meV of each other. Near the zone-boundary point k = (1, 0, 0) they part by 2αk, with a linear coefficient α of 0.10 eV Å along [0 0 1] and next to nothing across it. The spins keep mostly to one axis, along [0 0 1]. Their component along it makes up 98% of their squared length, with each direction of k weighted by its splitting squared. Rashba's pattern makes up 0% of the spins' squared length, with the same weights.", "The remaining notes are on the crystal's structure and ground state.", "Another structure of this formula, one built by analogy with a form of SrIn₂Te₄, in space group Cccm, lies 31 meV per atom below the crystal."]}, "run_times": {"this_property": ["r²SCAN single point, 2 runs (7 atoms): 7 s (45 k-points) and 13 s (192 k-points) on 4 vCPUs (AMD EPYC).", "r²SCAN single point with band energies, 4 runs (7 atoms, 45 k-points): from 9 s (bands at 11 k-points) to 11 s (bands at 35 k-points) on 4 vCPUs (AMD EPYC), summing to 40 s.", "r²SCAN+SOC single point with band energies (7 atoms, 45 k-points, with a search for the band edges over many further k-points): 29 s on 16 vCPUs (AMD EPYC).", "Together these used 12 vCPU-minutes."]}}